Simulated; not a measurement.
{"formula": "HfO2", "space_group": "P2_1/c", "property": "the band gap as a Kohn–Sham gap plus an explicit derivative discontinuity", "method": {"name": "the GLLB-SC potential, starting from the crystal as relaxed in r²SCAN", "program": "GPAW 26.7.0", "run_in": "GLLB-SC", "in_general": "Kuisma and colleagues' potential (2010) models exact exchange, and jumps when an electron is added. It runs self-consistently on the ground state's structure, in any antiferromagnetic order, without spin–orbit coupling. Against measured gaps (Tran and Blaha's list, 2017), at measured cells, ours err by 0.35 eV without bias for 29 common s–p semiconductors. They average 0.8 eV too high for 19 wide-gap insulators, and 0.9 too low for four copper(I) compounds. GPAW gives the levels and the discontinuity, and our own scripts find the band edges. Any check in JDFTx uses pseudopotentials from an atomic solver of our own, since it can't read GPAW's files."}, "values": {"band_gap_in_GLLB-SC_in_eV": 6.99, "excess_of_the_least_direct_gap_over_the_band_gap_in_GLLB-SC_in_eV": 0.06}, "structure": {"cell": {"a": 5.114, "b": 5.181, "c": 5.296, "beta": 99.49}, "sites": [["Hf", "4e", 0.2238, 0.0419, 0.2919], ["O", "4e", 0.0521, 0.7424, 0.5214], ["O", "4e", 0.4302, 0.1665, 0.6558]], "relaxed_in": "r²SCAN", "starting_structure": "a measured one from the Crystallography Open Database"}, "notes_on_the_results": {"notes": ["Band gap in GLLB-SC, by GPAW, on the structure that r²SCAN gave: 6.99 eV, indirect, from Γ to the zone-boundary point k = (0.5, 0, 0). The least direct gap is 7.05 eV, at a point near k = (0.46, 0, 0.13). Here k is in the reciprocal axes of the conventional cell.", "The Kohn–Sham levels lie 5.46 eV apart, and the derivative discontinuity raises the empty ones by 1.54 eV.", "Band gap in r²SCAN itself, by our DFT code in the ground state: 4.59 eV, indirect, from Γ to the zone-boundary point k = (0.5, 0, 0)."]}, "run_times": {"this_calculation": ["GPAW, GLLB-SC ground state and band-edge search (12 atoms, 72 k-points): 3.4 min on 16 vCPUs (AMD EPYC)."]}}